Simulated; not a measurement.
{"formula": "Tb3Cu3Sb4", "space_group": "I-43d", "property": "point defect", "of": {"defect": "interstitial Sb"}, "method": {"name": "HSE06 supercell at one k-point, with the atoms held where r²SCAN left them after a search in PBEsol, and corrected for its size", "program": "VASP 6.6.1, with our DFT code for the band gap and the permittivities, our DFT code for the step to the valence-band top, and pydefect 0.10.1 for the correction", "known_error": "This sort of defect wasn't checked systematically, but donors' levels deeper than 0.1 eV were 0.3 eV from measured ones on average, and anion vacancies' 0.5 eV. Any check of this hybrid's levels against measurement, here or in the notes, used r²SCAN's step from the supercell's highest filled level to the valence-band top. None was repeated with the hybrid's own step, which is used here. That step is calculated in our DFT code, and is taken to be the same in VASP."}, "notes": ["Charges from +3 to −3 were calculated, in a supercell of 60 atoms whose images lie 9.6 Å apart. There, at one mean-value k-point, away from Γ, VASP relaxed 22 defect structures with PBEsol, and then, with r²SCAN, the best at each charge that the defect held. A relaxation stops, often at its first step in the second functional, once it is predicted to gain under 4 meV more in the first or 8 meV in the second, and that gain is counted. One that runs out of steps may have up to 50 meV left. The size correction (after Kumagai and Oba) uses a static permittivity of 27, from our DFT code's perturbation theory with r²SCAN. That functional gives this crystal a direct gap of only 0.46 eV, so the permittivity is a rough one, from a coarse k-mesh that avoids the points of high symmetry.", "Only its likeliest places were calculated, so a lower one may have been missed. Only the nearest neighbours are listed, so longer bonds may be left out.", "A shallow level's depth isn't the hybrid's own, since the model takes its mass and permittivity from the study in r²SCAN.", "The remaining notes are on the crystal's structure and ground state.", "Tb is calculated as trivalent, with its 4f electrons held in the core, so their moment and levels are left out. Its PAW file is pslibrary's, regenerated with an added f projector that was set by agreement with VASP.", "With spin–orbit coupling a gap in r²SCAN is usually too narrow, so it needn't be nearer the real one than the gap without.", "The ground state's values with spin–orbit coupling are our DFT code's without it, plus the changes that VASP finds in r²SCAN, since our DFT code can't add it with our PAW files that hold 4f electrons in the core."], "caution": "Some of these results are doubtful; see the notes after them.", "structure": {"cell": {"a": 9.564}, "sites": [["Tb", "12a", 0.375, 0, 0.25], ["Cu", "12b", 0.875, 0, 0.25], ["Sb", "16c", 0.0787, 0.0787, 0.0787]], "relaxed_in": "r²SCAN", "starting_structure": "a calculated one from the Materials Project"}, "values": {"host_band_gap_eV": 0.58, "stable_charges": [1, 0], "transition_levels": [{"charges": "+1/0", "above_valence_band_eV": 0.58, "below_conduction_band_eV": 0.0, "kind": "shallow donor"}]}, "ground_state": {"method": "r²SCAN", "program": "our DFT code", "energy_above_hull_meV_per_atom": 0, "magnetic_order_without_4f_moments": "none"}, "notes_on_the_results": {"notes": ["VASP then ran HSE06 on four of the defect's structures and on the perfect cell, with the atoms held. Those are the states that were stable in r²SCAN or might become so, and the hybrid hasn't tested any other charge. The valence-band top is the perfect cell's highest level, moved by HSE06's own step from its k-point to the true top, and the gap of 0.6 eV is HSE06's by our DFT code. These values leave out spin–orbit coupling, which narrows the ground state's gap by 0.10 eV. The 4f electrons of Tb are held in the core, so any band edge, level or trapping that they would bring is left out. The step from the perfect cell's highest filled level to the valence-band top is 0.20 eV, by two HSE06 runs in our DFT code on r²SCAN's structures: the perfect supercell at its one k-point, and the crystal's own cell on a k-mesh. Having only one k-point shifts that level, usually downwards through the exact exchange, and counting the step from it cancels that error.", "As the Fermi level rises through the gap, the defect's charge goes from +1 to 0. (+1/0) is shallow: no deeper state of its electron was found, and a hydrogen-like model with a calculated band mass of 0.27 free-electron masses binds it by under 0.01 eV. No negative state was found to be stable in the gap.", "Counting from the valence-band top, the study from r²SCAN's energies, in the same gap, has (+1/0) shallow, under 0.01 eV from the conduction-band bottom by a hydrogen-like model.", "At a charge of +1, it has 5 Sb at 2.91 to 3.49 Å, 3 Tb at 2.95 to 2.99 Å and 6 Cu at 3.21 to 3.32 Å, and one Sb atom has moved 1.5 Å away from it.", "These further numbers aren't settled. Another state at a charge of 0 isn't counted, since some of the charge is in a band. If it is counted, then by HSE06's own states, at +3, +1 and 0, (+1/0) lies 0.15 eV inside the conduction band. The energy of so spread an electron depends on the cell. At its one k-point, the perfect crystal's lowest empty level lies 0.55 eV above the conduction-band bottom, and the electron gains up to 0.10 eV by exchange with itself.", "The remaining notes are on the crystal's structure and ground state.", "The ground state's band edges weren't searched for again with spin–orbit coupling, so its gap with that may be too wide.", "Without spin–orbit coupling, a narrow gap in r²SCAN of a compound of Sb, Te, Hg or Tl can be too wide as well as too narrow."]}, "run_times": {"this_property": ["Our DFT code, r²SCAN single point (20 atoms, 3×3×3 k-mesh): 27 s on 4 vCPUs (Intel Xeon).", "Our DFT code, HSE06 single point with band energies (20 atoms, 32 k-points, bands at 1 k-point): 5.8 min on 16 vCPUs (Intel Xeon).", "Our DFT code, r²SCAN single point with band energies (20 atoms, 4×4×4 k-mesh, bands at 4 k-points): 62 s on 4 vCPUs (Intel Xeon).", "Our DFT code, r²SCAN DFPT permittivity and Born charges with their ground state (20 atoms, 3×3×3 k-mesh): 4.4 min on 16 vCPUs (AMD EPYC).", "Our DFT code, r²SCAN DFPT Γ-point phonons with their ground state (20 atoms, 3×3×3 k-mesh): 13 min on 16 vCPUs (AMD EPYC).", "pydefect, finite-size charge corrections, 26 runs: 2 to 3 s each on 4 vCPUs, summing to 54 s.", "Our DFT code, HSE06 single point of the perfect supercell for the step to the valence-band top (60 atoms, 1 k-point): 59 s on 16 vCPUs (Intel Xeon).", "Our DFT code, HSE06 single point with band edges for the step to the valence-band top (20 atoms, 64 k-points): 2.1 min on 16 vCPUs (Intel Xeon).", "Its runs, timed or not, include those on the perfect crystal, and the semilocal search for the defect's structures."]}}